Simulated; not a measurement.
{"formula": "Cs2NaYSb2", "space_group": "Ibam", "property": "Mössbauer parameters", "of": {"nucleus": "121Sb"}, "method": {"name": "r²SCAN+rVV10", "program": "dft", "known_error": "In our tests its isomer shifts missed 16 measured ones by 0.5 mm/s on average, and its quadrupole couplings missed 83 measured ones of various elements, three of them Sb's, by 10% in the median."}, "notes": ["The parameters are for atoms at rest. Velocities are for the γ ray of 37.13 keV. The coupling is eQVzz, for the ground level's tabulated quadrupole moment Q of −543 mb (Stone, IAEA, INDC(NDS)-0833, 2021).", "The isomer shift is against InSb, from the density at the nucleus by a straight line that is fitted to the measured shifts of 16 sites. In our tests that line put InSb itself at +0.47 mm/s, and not at zero. How well it ranks similar crystals hasn't been tested.", "Spin–orbit coupling is left out, which can move the gradients at and beside Sb. In our tests it moved some heavy elements' by next to nothing, and Bi's in Bi₂Se₃ by over half.", "The remaining notes are on the crystal's structure and ground state.", "The gap in r²SCAN+rVV10 is typically 20 to 30% too narrow, by our tests."], "structure": {"cell": {"a": 7.566, "b": 17.313, "c": 7.56}, "sites": [["Cs", "8j", 0.2158, 0.1799, 0], ["Na", "4a", 0, 0, 0.25], ["Y", "4b", 0.5, 0, 0.25], ["Sb", "8j", 0.2267, 0.4059, 0]], "relaxed_in": "r²SCAN+rVV10", "starting_structure": "a guess, made by putting other elements into another crystal's structure, and relaxing or resizing it with learned potentials"}, "values": {"sites": {"Sb": {"isomer_shift_mm_per_s": 1.18, "quadrupole_coupling_mm_per_s": -4.38, "Vzz_1e21_V_per_m2": 9.99, "asymmetry": 0.24, "Vzz_axis": "at 89° to its shortest bond (to Y)"}}}, "ground_state": {"method": "r²SCAN+rVV10", "program": "dft", "energy_above_hull_meV_per_atom": 0, "magnetic_order": "none"}, "notes_on_the_results": {"notes": ["By Löwdin's projections, Sb's valence shell holds 1.61 s and 4.16 p electrons, of which the p orbital along the axis of Vzz holds 1.37 electrons, and the two across it 1.39 each on average. These counts move charge from anions to cations, so they compare only between sites with like neighbours, and to about 0.03 electron. In our tests an imbalance of under 0.2 electron followed the gradient poorly. In a few test crystals an s electron was worth about −19 mm/s of shift, and a p electron +1."]}, "run_times": {"this_property": ["r²SCAN+rVV10 single point with electric field gradients (12 atoms, 75 k-points): 43 s on 4 vCPUs (Intel Xeon).", "r²SCAN+rVV10 single point (12 atoms, 75 k-points): 49 s on 4 vCPUs (Intel Xeon).", "Together these used 6.1 vCPU-minutes."]}}